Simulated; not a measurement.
{"material": "P2/c MgWO₄(010) on Pnma GeSe(100)", "family": "junctions of semiconductors and insulators", "design": {"substrate": "GeSe", "film": "MgWO4", "fit": 1}, "method": "One abrupt interface between two stoichiometric slabs in vacuum, at 0 K, with the film strained to the substrate. Indices are on the axes of each space group's standard setting. Each crystal was relaxed beforehand in r²SCAN+rVV10 in VASP. The learned potential PET-MAD ranked its faces and endings, and with D3 chose the arrangement, and but for magnetic metals and some other magnets set the film's thinning and inner displacements and each slab's far face, which DFT holds as they are. r²SCAN+rVV10 in our DFT code (PAW, 480 eV, dipole correction) relaxed up to 6 Å on each side of the interface, and the same atoms of each slab alone, for up to three pairs of endings. The values are those of the pair with the highest work of separation less the cost of its two cuts, which is the potential's less what the bare slabs gain in DFT. Band edges are those of the unstrained bulk crystals in HSE06, plus any spin–orbit shift from r²SCAN in VASP, lined up by the atoms' potentials in each slab's middle, and followed to the interface along any field there.", "check_against_measurements": {"summary": "The valence offsets were compared with published measurements on 103 pairs, whatever face was measured, and the conduction offsets on 40, many of them derived from measured gaps. They were 0.91 and 0.93 eV off (root mean square). Half of the valence offsets were within 0.38 eV, but 19 missed by over 1 eV, and the worst by 3.9 eV. Sorted afterwards, those with a face that is said to be made neutral by a partly filled plane, or with a warning of a field, did no better than predicting no change, and those with a gap of over 6 eV were about 1.2 eV off. The work and the dipole are unchecked. About a fifth of the library was added after this comparison: most of its magnets, ordered alloys and semimetals, every crystal of over 24 atoms, and those with Pr, Nd or a noble gas.", "properties": {"valence offset": {"bar": "missed, with a mean error in a change of 0.92 eV, against a bar of 0.35 and 1.76 for predicting no change", "least_change_taken_as_resolved": "0.95 eV"}, "conduction offset": {"bar": "missed, with a mean error in a change of 0.70 eV, against a bar of 0.35 and 1.42 for predicting no change", "least_change_taken_as_resolved": "0.95 eV"}}}, "warnings": ["Nothing tests how far the two crystals would react in time, or whether this interface could be grown. Other faces, endings or oxygen contents can give very different values."], "caution": "Some of these results are doubtful; see the notes after them.", "substrate": {"formula": "GeSe", "space_group": "Pnma", "lattice_lengths_A": [10.904, 3.785, 4.571], "face": "(100)", "cells_in_the_ending": 1, "outer_planes_before_relaxing": "GeSe, GeSe at 2.6 Å", "on_the_relaxed_bare_face": "each element's outermost atom lies at a depth of 0.0 Å for Ge and 0.2 Å for Se", "hse06_gap_eV": 1.33, "r2scan_rvv10_gap_without_spin_orbit_coupling_eV": 1.04, "spin_orbit_coupling_included": true, "bare_ionisation_energy_eV": 4.96, "bare_electron_affinity_eV": 3.63}, "film": {"formula": "MgWO4", "space_group": "P2/c", "lattice_lengths_A": [4.658, 5.651, 4.908], "face": "(010)", "cells_in_the_ending": 1, "outer_planes_before_relaxing": "MgO₂, W at 1.1 Å, O₂ at 1.5 Å, O₂ at 2.7 Å", "on_the_relaxed_bare_face": "each element's outermost atom lies at a depth of 0.0 Å for O, 0.5 Å for Mg and 1.1 Å for W", "note": "The lattice lengths are the unstrained crystal's, and the bare levels the strained film's.", "hse06_gap_eV": 4.81, "r2scan_rvv10_gap_without_spin_orbit_coupling_eV": 3.78, "spin_orbit_coupling_included": true, "bare_ionisation_energy_eV": 7.83, "bare_electron_affinity_eV": 3.01}, "fit": "3 cells of MgWO₄(010) on 4 of GeSe(100), with [100] along [001], in 69.2 Å² and 224 atoms; the film is strained by +2.9% and −1.9% in the plane and +0.0% along its normal", "values": {"valence_offset_eV": -2.88, "conduction_offset_eV": 0.6, "work_of_separation_J_per_m2": 0.36, "shortest_distance_across_A": 2.93, "interface_dipole_eV": -0.02, "alignment": "straddling (type I), with the lower conduction edge in GeSe and the higher valence edge in GeSe"}, "standard_errors": {}, "definitions": {"valence_offset_eV": "The film's valence edge less the substrate's.", "conduction_offset_eV": "The film's conduction edge less the substrate's.", "work_of_separation_J_per_m2": "The energy to part the interface into two relaxed slabs, with the film still strained.", "shortest_distance_across_A": "The shortest distance between an atom of the substrate and one of the film.", "interface_dipole_eV": "How far joining raises the film's levels against the substrate's, from where a common vacuum level puts them."}, "search": ["the learned potential PET-MAD, with D3's dispersion, relaxed 32 placings, and has a work of separation of 0.35 J/m² for this one", "GeSe ends, before relaxing and in one cell of its face, in GeSe, GeSe at 2.6 Å", "MgWO₄ ends, before relaxing and in one cell of its face, in MgO₂, W at 1.1 Å, O₂ at 1.5 Å, O₂ at 2.7 Å"], "other_endings": [], "bonding": "shortest distance across 2.93 Å (O–Ge, the film's atom first); contacts within 1.17 times their covalent radii and 0.7 Å of both atoms' shortest: none", "structure": {"cell_A": [[0.0, 4.571, 0.0], [-15.142, 0.0, 0.0], [0.0, 0.0, 64.0]], "symbols": "Ge Se Se Ge Ge Se Se Ge Ge Se Se Ge Ge Se Se Ge Ge Se Se Ge Ge Se Se Ge Ge Se Se Ge Ge Se Se Ge Ge Se Se Ge Ge Se Se Ge Ge Se Se Ge Ge Se Se Ge Ge Se Se Ge Ge Se Se Ge Ge Se Se Ge Ge Se Se Ge Ge Se Se Ge Ge Se Se Ge Ge Se Se Ge Ge Se Se Ge O O Mg W O O O O W Mg O O O O Mg W O O O O W Mg O O O O Mg W O O O O W Mg O O O O Mg W O O O O W Mg O O O O Mg W O O O O W Mg O O O O Mg W O O O O W Mg O O O O Mg W O O O O W Mg O O O O Mg W O O O O W Mg O O O O Mg W O O O O W Mg O O O O Mg W O O O O W Mg O O O O Mg W O O O O W Mg O O O O Mg W O O O O W Mg O O", "substrate_atoms": 80, "positions_from_the_learned_potential_A": [[-8.52, 2.82, 7.67], [-10.41, 4.54, 7.88], [-8.52, 2.26, 10.14], [-10.41, 0.55, 10.36], [-8.52, 4.04, 13.18], [-10.41, 2.34, 13.45], [-8.52, 0.05, 15.68], [-10.41, 1.75, 15.95], [-8.52, 2.82, 18.64], [-10.41, 4.52, 18.9], [-8.52, 2.23, 21.13], [-10.41, 0.53, 21.4], [-8.52, 4.04, 24.09], [-10.41, 2.34, 24.36], [-8.52, 0.05, 26.58], [-10.41, 1.75, 26.85], [-8.5, 2.86, 29.84], [-10.37, 0.04, 29.99], [-8.45, 2.25, 32.36], [-10.41, 0.58, 32.5], [-4.74, 2.82, 7.67], [-6.63, 4.54, 7.88], [-4.73, 2.26, 10.14], [-6.63, 0.55, 10.36], [-4.73, 4.04, 13.18], [-6.62, 2.34, 13.45], [-4.73, 0.05, 15.68], [-6.62, 1.75, 15.95], [-4.73, 2.82, 18.64], [-6.62, 4.52, 18.9], [-4.73, 2.23, 21.13], [-6.62, 0.53, 21.4], [-4.73, 4.04, 24.09], [-6.62, 2.34, 24.36], [-4.73, 0.05, 26.58], [-6.62, 1.75, 26.85], [-4.73, 2.84, 29.66], [-6.61, 0.0, 29.96], [-4.66, 2.26, 32.14], [-6.52, 0.55, 32.43], [-0.95, 2.82, 7.67], [-2.84, 4.54, 7.88], [-0.95, 2.26, 10.14], [-2.84, 0.55, 10.36], [-0.95, 4.04, 13.18], [-2.84, 2.34, 13.45], [-0.95, 0.05, 15.68], [-2.84, 1.75, 15.95], [-0.95, 2.82, 18.64], [-2.84, 4.52, 18.9], [-0.95, 2.23, 21.13], [-2.84, 0.53, 21.4], [-0.95, 4.04, 24.09], [-2.84, 2.34, 24.36], [-0.95, 0.05, 26.58], [-2.84, 1.75, 26.85], [-0.9, 2.89, 29.58], [-2.83, 4.57, 29.81], [-0.93, 2.33, 32.05], [-2.77, 0.55, 32.27], [-12.31, 2.82, 7.67], [-14.2, 4.54, 7.88], [-12.3, 2.26, 10.14], [-14.2, 0.55, 10.36], [-12.3, 4.04, 13.18], [-14.2, 2.34, 13.45], [-12.3, 0.05, 15.68], [-14.2, 1.75, 15.95], [-12.3, 2.82, 18.64], [-14.2, 4.52, 18.9], [-12.3, 2.23, 21.13], [-14.2, 0.53, 21.4], [-12.3, 4.04, 24.09], [-14.2, 2.34, 24.36], [-12.3, 0.05, 26.58], [-14.2, 1.75, 26.85], [-12.25, 2.9, 29.78], [-14.14, 0.04, 29.81], [-12.33, 2.31, 32.31], [-14.24, 0.55, 32.3], [-6.46, 4.27, 56.33], [-8.26, 1.91, 56.33], [-9.89, 3.09, 55.82], [-7.37, 0.8, 55.27], [-8.9, 4.36, 54.78], [-10.88, 1.82, 54.78], [-8.35, 1.82, 53.58], [-6.39, 4.37, 53.58], [-9.89, 0.8, 53.14], [-7.37, 3.09, 52.31], [-10.64, 1.98, 52.03], [-9.13, 4.2, 52.03], [-6.63, 4.2, 50.66], [-8.1, 1.97, 50.67], [-9.89, 3.09, 50.41], [-7.37, 0.8, 49.53], [-8.95, 4.37, 49.14], [-10.83, 1.81, 49.14], [-8.31, 1.81, 47.91], [-6.42, 4.37, 47.91], [-9.89, 0.8, 47.52], [-7.36, 3.09, 46.64], [-10.62, 1.98, 46.38], [-9.15, 4.2, 46.38], [-6.63, 4.2, 45.01], [-8.1, 1.97, 45.01], [-9.89, 3.09, 44.76], [-7.37, 0.8, 43.88], [-8.95, 4.37, 43.48], [-10.83, 1.81, 43.48], [-8.31, 1.81, 42.26], [-6.42, 4.37, 42.26], [-9.89, 0.8, 41.87], [-7.36, 3.09, 40.99], [-10.62, 1.98, 40.73], [-9.15, 4.2, 40.73], [-6.61, 4.19, 39.35], [-8.12, 1.98, 39.36], [-9.89, 3.09, 39.11], [-7.36, 0.81, 38.25], [-8.93, 4.37, 37.83], [-10.85, 1.8, 37.82], [-8.32, 1.82, 36.62], [-6.38, 4.33, 36.61], [-9.86, 0.78, 36.17], [-7.36, 3.07, 35.49], [-10.71, 1.9, 35.07], [-8.98, 4.26, 35.07], [-1.42, 4.27, 56.33], [-3.22, 1.91, 56.33], [-4.84, 3.09, 55.82], [-2.32, 0.8, 55.27], [-3.85, 4.36, 54.78], [-5.84, 1.82, 54.78], [-3.3, 1.82, 53.58], [-1.34, 4.37, 53.58], [-4.84, 0.8, 53.14], [-2.32, 3.09, 52.31], [-5.6, 1.98, 52.03], [-4.08, 4.2, 52.03], [-1.58, 4.2, 50.66], [-3.05, 1.97, 50.67], [-4.84, 3.09, 50.41], [-2.32, 0.8, 49.53], [-3.9, 4.37, 49.14], [-5.78, 1.81, 49.14], [-3.26, 1.81, 47.91], [-1.38, 4.37, 47.91], [-4.84, 0.8, 47.52], [-2.32, 3.09, 46.64], [-5.57, 1.98, 46.38], [-4.1, 4.2, 46.38], [-1.58, 4.2, 45.01], [-3.05, 1.97, 45.01], [-4.84, 3.09, 44.76], [-2.32, 0.8, 43.88], [-3.9, 4.37, 43.48], [-5.78, 1.81, 43.48], [-3.26, 1.81, 42.26], [-1.38, 4.37, 42.26], [-4.84, 0.8, 41.87], [-2.32, 3.09, 40.99], [-5.57, 1.98, 40.73], [-4.1, 4.2, 40.73], [-1.57, 4.2, 39.35], [-3.07, 1.98, 39.35], [-4.84, 3.09, 39.1], [-2.32, 0.81, 38.25], [-3.87, 4.36, 37.82], [-5.8, 1.79, 37.82], [-3.29, 1.8, 36.6], [-1.32, 4.35, 36.61], [-4.84, 0.77, 36.15], [-2.3, 3.08, 35.55], [-5.73, 1.88, 35.07], [-3.96, 4.23, 35.07], [-11.51, 4.27, 56.33], [-13.31, 1.91, 56.33], [-14.94, 3.09, 55.82], [-12.41, 0.8, 55.27], [-13.95, 4.36, 54.78], [-0.79, 1.82, 54.78], [-13.39, 1.82, 53.58], [-11.43, 4.37, 53.58], [-14.94, 0.8, 53.14], [-12.41, 3.09, 52.31], [-0.55, 1.98, 52.03], [-14.18, 4.2, 52.03], [-11.68, 4.2, 50.66], [-13.14, 1.97, 50.67], [-14.94, 3.09, 50.41], [-12.41, 0.8, 49.53], [-13.99, 4.37, 49.14], [-0.73, 1.81, 49.14], [-13.35, 1.81, 47.91], [-11.47, 4.37, 47.91], [-14.94, 0.8, 47.52], [-12.41, 3.09, 46.64], [-0.53, 1.98, 46.38], [-14.2, 4.2, 46.38], [-11.68, 4.2, 45.01], [-13.14, 1.97, 45.01], [-14.94, 3.09, 44.76], [-12.41, 0.8, 43.88], [-13.99, 4.37, 43.48], [-0.73, 1.81, 43.48], [-13.35, 1.81, 42.26], [-11.47, 4.37, 42.26], [-14.94, 0.8, 41.87], [-12.41, 3.09, 40.99], [-0.53, 1.98, 40.73], [-14.2, 4.2, 40.73], [-11.66, 4.19, 39.34], [-13.16, 1.98, 39.35], [-14.94, 3.09, 39.1], [-12.41, 0.81, 38.24], [-13.98, 4.38, 37.82], [-0.77, 1.81, 37.82], [-13.37, 1.82, 36.6], [-11.43, 4.34, 36.59], [-14.92, 0.79, 36.16], [-12.38, 3.06, 35.47], [-0.66, 1.9, 35.08], [-14.03, 4.25, 35.08]], "relaxed_positions_A": [[-8.52, 2.82, 7.67], [-10.41, 4.54, 7.88], [-8.52, 2.26, 10.14], [-10.41, 0.55, 10.36], [-8.52, 4.04, 13.18], [-10.41, 2.34, 13.45], [-8.52, 0.05, 15.68], [-10.41, 1.75, 15.95], [-8.52, 2.82, 18.64], [-10.41, 4.52, 18.9], [-8.52, 2.23, 21.13], [-10.41, 0.53, 21.4], [-8.52, 4.04, 24.09], [-10.41, 2.34, 24.36], [-8.52, 0.05, 26.58], [-10.41, 1.75, 26.85], [-8.52, 2.83, 29.82], [-10.38, 0.01, 29.96], [-8.46, 2.21, 32.34], [-10.44, 0.56, 32.47], [-4.74, 2.82, 7.67], [-6.63, 4.54, 7.88], [-4.73, 2.26, 10.14], [-6.63, 0.55, 10.36], [-4.73, 4.04, 13.18], [-6.62, 2.34, 13.45], [-4.73, 0.05, 15.68], [-6.62, 1.75, 15.95], [-4.73, 2.82, 18.64], [-6.62, 4.52, 18.9], [-4.73, 2.23, 21.13], [-6.62, 0.53, 21.4], [-4.73, 4.04, 24.09], [-6.62, 2.34, 24.36], [-4.73, 0.05, 26.58], [-6.62, 1.75, 26.85], [-4.74, 2.82, 29.61], [-6.63, -0.04, 29.93], [-4.67, 2.24, 32.09], [-6.53, 0.52, 32.41], [-0.95, 2.82, 7.67], [-2.84, 4.54, 7.88], [-0.95, 2.26, 10.14], [-2.84, 0.55, 10.36], [-0.95, 4.04, 13.18], [-2.84, 2.34, 13.45], [-0.95, 0.05, 15.68], [-2.84, 1.75, 15.95], [-0.95, 2.82, 18.64], [-2.84, 4.52, 18.9], [-0.95, 2.23, 21.13], [-2.84, 0.53, 21.4], [-0.95, 4.04, 24.09], [-2.84, 2.34, 24.36], [-0.95, 0.05, 26.58], [-2.84, 1.75, 26.85], [-0.92, 2.88, 29.5], [-2.85, 4.55, 29.77], [-0.95, 2.31, 31.97], [-2.77, 0.55, 32.23], [-12.31, 2.82, 7.67], [-14.2, 4.54, 7.88], [-12.3, 2.26, 10.14], [-14.2, 0.55, 10.36], [-12.3, 4.04, 13.18], [-14.2, 2.34, 13.45], [-12.3, 0.05, 15.68], [-14.2, 1.75, 15.95], [-12.3, 2.82, 18.64], [-14.2, 4.52, 18.9], [-12.3, 2.23, 21.13], [-14.2, 0.53, 21.4], [-12.3, 4.04, 24.09], [-14.2, 2.34, 24.36], [-12.3, 0.05, 26.58], [-14.2, 1.75, 26.85], [-12.27, 2.88, 29.74], [-14.15, 0.02, 29.76], [-12.36, 2.29, 32.26], [-14.27, 0.54, 32.24], [-6.46, 4.25, 56.32], [-8.26, 1.9, 56.32], [-9.88, 3.07, 55.81], [-7.36, 0.79, 55.26], [-8.89, 4.34, 54.76], [-10.88, 1.81, 54.76], [-8.34, 1.8, 53.57], [-6.38, 4.35, 53.57], [-9.88, 0.79, 53.13], [-7.36, 3.07, 52.3], [-10.64, 1.97, 52.02], [-9.12, 4.18, 52.02], [-6.62, 4.19, 50.65], [-8.09, 1.96, 50.65], [-9.88, 3.07, 50.4], [-7.36, 0.79, 49.52], [-8.94, 4.35, 49.12], [-10.82, 1.79, 49.12], [-8.3, 1.79, 47.9], [-6.42, 4.35, 47.9], [-9.88, 0.79, 47.51], [-7.36, 3.07, 46.63], [-10.61, 1.96, 46.37], [-9.15, 4.19, 46.37], [-6.62, 4.19, 45.0], [-8.09, 1.96, 45.0], [-9.88, 3.07, 44.74], [-7.36, 0.79, 43.86], [-8.94, 4.35, 43.47], [-10.82, 1.79, 43.47], [-8.3, 1.79, 42.25], [-6.42, 4.35, 42.24], [-9.88, 0.79, 41.85], [-7.36, 3.07, 40.97], [-10.61, 1.96, 40.72], [-9.15, 4.19, 40.72], [-6.61, 4.18, 39.34], [-8.11, 1.96, 39.34], [-9.88, 3.07, 39.07], [-7.35, 0.79, 38.22], [-8.92, 4.36, 37.81], [-10.84, 1.79, 37.81], [-8.32, 1.82, 36.6], [-6.39, 4.32, 36.59], [-9.87, 0.79, 36.15], [-7.37, 3.07, 35.45], [-10.72, 1.9, 35.05], [-8.99, 4.26, 35.06], [-1.41, 4.25, 56.32], [-3.21, 1.9, 56.32], [-4.84, 3.07, 55.81], [-2.31, 0.79, 55.26], [-3.84, 4.34, 54.76], [-5.83, 1.81, 54.76], [-3.29, 1.8, 53.57], [-1.33, 4.35, 53.57], [-4.84, 0.79, 53.13], [-2.31, 3.07, 52.3], [-5.59, 1.97, 52.02], [-4.08, 4.18, 52.02], [-1.58, 4.19, 50.65], [-3.04, 1.96, 50.65], [-4.83, 3.07, 50.4], [-2.31, 0.79, 49.52], [-3.89, 4.35, 49.12], [-5.78, 1.79, 49.12], [-3.25, 1.79, 47.9], [-1.37, 4.35, 47.9], [-4.84, 0.79, 47.51], [-2.31, 3.07, 46.63], [-5.57, 1.96, 46.37], [-4.1, 4.19, 46.37], [-1.58, 4.19, 45.0], [-3.04, 1.96, 45.0], [-4.83, 3.07, 44.74], [-2.31, 0.79, 43.86], [-3.89, 4.35, 43.47], [-5.78, 1.79, 43.47], [-3.25, 1.79, 42.25], [-1.37, 4.35, 42.24], [-4.84, 0.79, 41.85], [-2.31, 3.07, 40.97], [-5.57, 1.96, 40.72], [-4.1, 4.19, 40.72], [-1.56, 4.18, 39.34], [-3.06, 1.96, 39.33], [-4.83, 3.07, 39.07], [-2.31, 0.79, 38.22], [-3.87, 4.35, 37.8], [-5.79, 1.78, 37.8], [-3.29, 1.8, 36.58], [-1.33, 4.33, 36.6], [-4.84, 0.78, 36.13], [-2.31, 3.08, 35.5], [-5.73, 1.88, 35.05], [-3.97, 4.23, 35.05], [-11.51, 4.25, 56.32], [-13.3, 1.9, 56.32], [-14.93, 3.07, 55.81], [-12.41, 0.79, 55.26], [-13.94, 4.34, 54.76], [-0.78, 1.81, 54.76], [-13.39, 1.8, 53.57], [-11.43, 4.35, 53.57], [-14.93, 0.79, 53.13], [-12.41, 3.07, 52.3], [-0.54, 1.97, 52.02], [-14.17, 4.18, 52.02], [-11.67, 4.19, 50.65], [-13.14, 1.96, 50.65], [-14.93, 3.07, 50.4], [-12.41, 0.79, 49.52], [-13.99, 4.35, 49.12], [-0.73, 1.79, 49.12], [-13.35, 1.79, 47.9], [-11.46, 4.35, 47.9], [-14.93, 0.79, 47.51], [-12.41, 3.07, 46.63], [-0.52, 1.96, 46.37], [-14.19, 4.19, 46.37], [-11.67, 4.19, 45.0], [-13.14, 1.96, 45.0], [-14.93, 3.07, 44.74], [-12.41, 0.79, 43.86], [-13.99, 4.35, 43.47], [-0.73, 1.79, 43.47], [-13.35, 1.79, 42.25], [-11.46, 4.35, 42.24], [-14.93, 0.79, 41.85], [-12.41, 3.07, 40.97], [-0.52, 1.96, 40.72], [-14.19, 4.19, 40.72], [-11.65, 4.18, 39.33], [-13.15, 1.97, 39.33], [-14.93, 3.08, 39.07], [-12.4, 0.79, 38.22], [-13.97, 4.36, 37.81], [-0.75, 1.79, 37.81], [-13.37, 1.82, 36.58], [-11.43, 4.34, 36.58], [-14.92, 0.79, 36.14], [-12.39, 3.07, 35.44], [-0.67, 1.89, 35.06], [-14.05, 4.25, 35.06]], "largest_force_eV_per_A": 0.045}, "notes_on_the_results": {"warnings": ["The calculated cell of GeSe differs in shape from its measured one by over 5%, so the fit and the strains may not be the real crystal's."]}, "run_times": ["structure search with the learned potential PET-MAD and D3 (224 atoms): 507 s on 16 vCPUs (Intel Xeon).", "r²SCAN+rVV10 potentials and edges of a bulk crystal in our DFT code, 2 runs (8 to 12 atoms): 5 to 7 s each on 16 vCPUs (AMD EPYC).", "HSE06 band edges of a bulk crystal in our DFT code, 2 runs (8 to 12 atoms): 10 to 13 s each on 16 vCPUs (AMD EPYC).", "r²SCAN+rVV10 relaxation of a slab in our DFT code, 3 runs (80 to 224 atoms): 109 to 2,574 s each on 16 vCPUs (AMD EPYC, Intel Xeon).", "r²SCAN+rVV10 single point of a slab in our DFT code (224 atoms): 211 s on 60 vCPUs (AMD EPYC).", "r²SCAN+rVV10 single point of a slab in our DFT code, 2 runs (80 to 144 atoms): 93 to 179 s each on 16 vCPUs (AMD EPYC, Intel Xeon)."]}